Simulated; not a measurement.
{"formula": "YScPtAu", "space_group": "F-43m", "property": "Mössbauer parameters", "of": {"nucleus": "197Au"}, "method": {"name": "r²SCAN", "program": "dft", "known_error": "In our tests on ten salts, and no alloy, its splittings missed the measured ones by 0.4 mm/s on average, and by as much where they were small."}, "notes": ["The parameters are for atoms at rest. They are calculated with harder PAW data than usual. Velocities are for the γ ray of 77.3 keV.", "The line was fitted to shifts from −1.47 to +2.45 mm/s, so one outside that range may be further off.", "The values leave out spin–orbit coupling."], "values": {"sites": {"Au": {"isomer_shift_mm_per_s": null, "quadrupole_splitting_mm_per_s": 0}}}, "structure": {"cell": {"a": 6.879}, "sites": [["Y", "4a", 0, 0, 0], ["Sc", "4b", 0.5, 0.5, 0.5], ["Pt", "4c", 0.25, 0.25, 0.25], ["Au", "4d", 0.75, 0.75, 0.75]], "relaxed_in": "r²SCAN", "starting_structure": "a calculated one from the Alexandria database"}, "ground_state": {"method": "r²SCAN", "program": "dft", "energy_above_hull_meV_per_atom": 92, "magnetic_order": "none"}, "notes_on_the_results": {"notes": ["At Au the isomer shift comes out as +6.07 mm/s.", "By Löwdin's projections, Au's d orbitals hold 9.60 electrons. These counts move charge from anions to cations, so they compare only between sites with like neighbours, and to about 0.03 electron.", "The isomer shift is against a source in Pt, from the density at the nucleus by a straight line that is fitted to the measured shifts of 12 sites. It misses those by nearly a fifth of their range, so the shift isn't given as a value."]}, "run_times": {"this_property": ["r²SCAN single point with electric field gradients, 2 runs (4 atoms, 800 eV cutoff): 34 s (17×17×17 k-mesh) and 75 s (23×23×23 k-mesh) on 4 vCPUs (Intel Xeon).", "r²SCAN single point (4 atoms, 14×14×14 k-mesh): 21 s on 4 vCPUs (Intel Xeon).", "Together these used 8.7 vCPU-minutes."]}}